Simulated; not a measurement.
{"step": "Ni(iPr-amd)2* → Ni(iPr-amd)* + iPr-amd*", "covered_by": "CH3*, 6 in the cell, or 3.9 a nm²", "abbreviations": {"iPr-amd": "N,N'-diisopropylacetamidinate, C8H17N2"}, "face": "NiSi(111)", "about": "Part of a network of reactions for the thermal atomic layer deposition of NiSi on itself. The slab was cut from the crystal at rev-vdW-DF2's lattice (a = 5.156, b = 3.364, c = 5.600 Å), and is 8.2 Å thick, with its lowest 57% of atoms held and Ni and Si outermost. In rev-vdW-DF2 it had the lowest surface energy, by only 1 to 3%, of 39 endings of 9 low-index faces that aren't polar, each in its smallest cell, at chemical potentials midway between those of the film's equilibria with its two neighbouring solids. In rev-vdW-DF2's tests of this slab with Cl, CO and an adatom, a finer k-mesh than the energies' moved an energy of adsorption by up to 0.01 eV (0.8%), a wider cell (where the site was the same) by 0.009 eV (0.7%), and more held layers by 0.03 eV (2.3%), where the percentages are of those energies' mean size.", "method": "Plane-wave PAW DFT in our DFT code. rev-vdW-DF2 made the structures and vibrations, from starts that learned potentials proposed, and r²SCAN+rVV10, optB88-vdW and RPBE are single points on those structures. optB88-vdW is close kin to rev-vdW-DF2, so their agreement shows little. RPBE has no dispersion, so it binds large fragments too weakly, to the slab and to each other. A star marks what is adsorbed. Energies are electronic, with no zero-point energy unless they say so. PET-MAD ran with D3 dispersion. The slab is Ni56Si64, with its lowest 68 atoms held, in a cell of 1.54 nm² by 27.5 Å, with a dipole correction. Its k-mesh is 2×2 shifted for structures and 3×3 shifted for energies, which are extrapolated from a Gaussian smearing of 0.2 eV. Each energy had a search for lower electronic states. rev-vdW-DF2's also tested for a magnet, and the other methods have spin only where it found one. In a bond or a structure the slab's atoms are marked (s) and the layer's (l), and z is from the slab's highest atom under the layer alone. Atoms count as bonded within 1.22 times the sum of their covalent radii plus 0.1 Å, and hollows of different stacking aren't told apart. Wavenumbers are with the slab held still, so by the reduced mass the stretch of a bond to one of its atoms is too low, by up to about half where that atom is much the lighter. The layer is held still too, so the stretch of a heavy atom's bond to one of its light atoms can be several times too low. The layer's copies are spectators, and whatever the equation names is added to them. Every structure has that same count, which stay whole on the slab but are arranged anew, and its energy is taken against the layer alone, as its own search arranged it, which needn't be the lowest way. What is added can squeeze the spectators into the rest of a small cell, which can cost more than on a wide face at this coverage. Only a metal atom that is added, bare or in a complex, may bond to spectators, and not if one of its ligands is their like. Any other bond to one counts as another species, and so as another step. Whether such a layer would form, or last at a process's temperature, isn't tested here. Each reactant and product is at its lowest found, in a cell of its own with the whole layer. But Ni(iPr-amd)2* was sought by landing the free molecule, so a lower form may lie behind a barrier. A path may pass through such a form, and the values still count from the given one.", "the_layer_alone_in_rev-vdW-DF2": {"copies_by_their_bonds": {"C to 1 Si": 6}}, "search": "The learned potential PET-MAD began 32 scans, tried tops in 128 further arrangements of the spectators, and refined the lowest. DFT tried 2 of its lowest paths, and a lower one may exist. Moves between sites, of the spectators too, are taken to be faster than the step.", "known_errors": ["Against 15 barriers of small molecules on Ru, Rh, Ir and NiAl, derived from measurements (three are those of functionals that match molecular beams, one of them RPBE), the mean absolute error was 0.41 eV (46% of the mean size) in rev-vdW-DF2, 0.50 (55%) in r²SCAN+rVV10, 0.35 (39%) in optB88-vdW and 0.16 (18%) in RPBE. On average rev-vdW-DF2 put the 7 from the gas 0.56 eV (77%) too low, the 5 splittings on the surface 0.29 eV (31%) too low and the 3 recombinations 0.28 eV (22%) too high. In rev-vdW-DF2, 29 differences between them of over 0.2 eV (0.87 on average) were 58% off, and 86% had the right sign. So rev-vdW-DF2 missed our pass mark (0.2 eV and 25%, with differences under 50% off and 85% right in sign). RPBE met it. Trends between faces are barely tested. No measured case had a halogen, a precursor or a large ligand, or was on Mo or a silicide.", "In all 26 whole reactions that were checked against tabulated enthalpies (of metal halides, carbonyls and RuO₄), all four methods put the way from the gaseous precursor to the film too far uphill, by a mean 1.6 to 1.9 eV a molecule (47% to 57% of the mean size). Their spread doesn't show this error, and how it's shared among the steps is unknown.", "That check is of clean faces. Among spectators only two values were checked, water's binding among O on Ru and CO's barrier to burning among O on Rh (with 0.44 of a layer, against the measured 0.5), and the mean absolute error was 0.18 eV (20% of the mean size) in rev-vdW-DF2, 0.33 (37%) in r²SCAN+rVV10, 0.18 (21%) in optB88-vdW and 0.27 (30%) in RPBE. These are too few for a pass.", "A lower arrangement may exist. A fragment that is no step's reactant has seldom had such a start.", "Of 161 random states and tops on covered faces, a search twice as long from another seed found one lower by over 0.1 eV for 29 (18%), by 1.12 eV at most, and only a higher one for 25. It found one for 1 of the 2 that had none.", "In 14 random cases with no spin in the narrower cells, VASP's r²SCAN+rVV10 gave the saddles' heights over their two ends within 0.008 eV of this program's on average (1.0% of their mean size), and 0.04 eV at worst."], "outcome": "The top is a saddle that was converged on DFT's forces, with a negative curvature along its mode. DFT relaxations from its two sides gave the structures before and after it. Those could stop at 0.05 eV/Å, so either may be a shelf and no true minimum.", "top_above_the_reactants_eV": {"covered": {"rev-vdW-DF2": 0.33, "r²SCAN+rVV10": 0.2, "optB88-vdW": 0.35, "RPBE": 2.48, "range": "2.28 eV, 271% of their mean size (0.15 eV without RPBE)"}}, "top_above_the_free_molecule_eV": {"covered": {"rev-vdW-DF2": -0.76, "r²SCAN+rVV10": -0.96, "optB88-vdW": -1.17, "RPBE": 3.22, "range": "4.39 eV, 287% of their mean size (0.41 eV without RPBE)", "signs": "differ, but only by RPBE's"}}, "rates": {"about": "By transition-state theory, at kT/h over the highest in free energy of the top and the two sides, with no tunnelling, diffusion or count of equivalent paths. Where two fragments meet, a constant is per site, and is to be multiplied by both coverages. The adsorbate's atoms vibrate harmonically on a rigid slab, with imaginary modes and those under 50 cm⁻¹ raised to that, which understates the entropy of what is loosely bound. They leave out the layer's own vibrations and the entropy of its arrangements. The products apart have no energy here, so no rise to them is counted.", "°C": [200, 300, 400], "forward": {"rev-vdW-DF2_zero_point_change_to_the_top_eV": 0.09, "rev-vdW-DF2_prefactor_over_the_top_at_300_°C_per_s": "2.2e+08", "log10_rate_constant_per_s": {"rev-vdW-DF2": [4.1, 4.7, 5.1], "r²SCAN+rVV10": [5.3, 5.8, 6.0], "optB88-vdW": [3.8, 4.5, 5.0], "RPBE": [-18.9, -14.2, -11.0], "range": [24.2, 20.0, 17.0], "range_without_RPBE": [1.5, 1.3, 1.0]}}, "from_the_gas": {"about": "Of an ideal gas that is trapped at every collision, and then either leaves or takes this step, on 15 sites a nm². It assumes a free way to where the path begins, which may be a ready hole in the layer, so the real chance may be orders of magnitude lower.", "collisions_per_site_and_s_at_10_Pa": [4400.0, 4000.0, 3700.0], "log10_chance_per_collision_if_the_way_in_is_free": {"rev-vdW-DF2": [-4.0, -5.2, -6.0], "r²SCAN+rVV10": [-1.8, -3.4, -4.5], "optB88-vdW": [-0.2, -1.6, -2.9], "RPBE": [-46.4, -40.2, -35.8], "range": [46.2, 38.6, 32.9], "range_without_RPBE": [3.8, 3.6, 3.1]}}}, "in_rev-vdW-DF2": {"apart": {"Ni(iPr-amd)2*": "it lies clear of the slab"}, "along_the_path": {"before": {"eV_against_the_top_on_the_structures_mesh": -0.21, "parting_Ni1–N7_Å": 2.07, "bonded": "Ni to 1 Ni and 3 Si; N to 1 Si (×2)"}, "top": {"eV_against_the_top_on_the_structures_mesh": 0.0, "parting_Ni1–N7_Å": 2.58, "bonded": "Ni to 1 Ni and 3 Si; N to 1 Si (×2)"}, "after": {"eV_against_the_top_on_the_structures_mesh": -0.14, "parting_Ni1–N7_Å": 3.32, "bonded": "Ni to 1 Ni and 3 Si; N to 1 Si (×2)"}}, "at_the_top": {"bonds_to_the_slab_Å": {"Ni1–Si(s)": [2.19, 2.28, 2.6], "Ni1–Ni(s)": [2.54], "N7–Si(s)": [1.87], "N45–Si(s)": [1.87]}, "own_bonds_Å": {"C2–C6": 1.52, "C6–N7": 1.42, "N7–C8": 1.5, "C8–C10": 1.53, "C8–C14": 1.54, "C6–N18": 1.28, "N18–C19": 1.47, "C19–C21": 1.53, "C19–C25": 1.54, "C29–C33": 1.51, "Ni1–N34": 2.0, "C33–N34": 1.31, "N34–C35": 1.48, "C35–C37": 1.54, "C35–C41": 1.51, "C33–N45": 1.39, "N45–C46": 1.51, "C46–C48": 1.53, "C46–C52": 1.53}, "bader_charge_e": -1.43, "bader_charges_e": {"Ni1": -0.03, "C2": 0.01, "C6": 1.01, "N7": -1.3, "C8": 0.33, "C10": 0.02, "C14": 0.02, "N18": -1.12, "C19": 0.35, "C21": 0.02, "C25": 0.02, "C29": 0.01, "C33": 0.98, "N34": -1.12, "C35": 0.34, "C37": 0.02, "C41": 0.01, "N45": -1.34, "C46": 0.33, "C48": 0.01, "C52": 0.0}, "work_function_eV": {"the_layer_alone": 4.24, "with_it": 3.16}, "wavenumbers_cm-1": "57i 53 69 80 85 92 94 105 122 123 130 131 140 144 149 155 161 171 175 183 197 205 212 224 231 233 244 249 261 275 284 287 308 313 320 332 338 351 356 363 371 405 410 422 437 451 471 497 500 547 553 564 584 636 691 754 794 812 818 853 876 894 901 906 907 916 921 932 937 943 951 952 987 989 1006 1015 1021 1081 1095 1103 1110 1112 1115 1122 1123 1142 1150 1153 1177 1187 1270 1271 1282 1309 1319 1321 1336 1339 1341 1342 1346 1352 1355 1357 1363 1366 1369 1372 1377 1414 1416 1421 1423 1424 1431 1432 1434 1435 1437 1440 1443 1447 1449 1455 1457 1459 1462 1464 1471 1535 1621 2894 2927 2932 2935 2936 2937 2938 2941 2946 2951 2955 2955 2970 2985 2989 2993 2997 2997 2999 3005 3016 3018 3021 3023 3029 3031 3032 3053 3053 3065 3070 3073 3075 3089", "to_the_nearest_spectators_Å": ["H15–H(l) 1.96", "H44–H(l) 1.99", "H15–H(l) 2.00"]}}, "notes": ["Ni(iPr-amd)2* is bound differently on the clean face (Ni to 2 Ni and 3 Si; N to 1 Si (×2)), so the two faces' values are of unlike states.", "The clean face's top is no saddle.", "In RPBE the reactant lies above the free molecule at this structure, so barriers and rates from that state mean little there."], "doubts": ["The barrier to getting through the layer from the gas has no estimate here, and may be what limits this step.", "Some of these results are doubtful; see the notes after them."], "notes_on_the_results": {"doubts": ["In rev-vdW-DF2 1 of 4 starts of Ni(iPr-amd)2* didn't stay as they were. The lowest of those became Ni(iPr-amd)* + iPr-amd*, 0.28 eV below the given state, which may be short-lived.", "The top, with the layer, moves an atom of the slab by about 1.23 Å, so it doesn't simply lie on the face as that was cut.", "The clean face's top moves an atom of the slab by 1.01 Å, so it doesn't simply lie on the face as that was cut."]}, "run_times": ["a search for a fragment's layers with the learned potential PET-MAD (200 atoms): 7,613 s on 16 vCPUs (AMD EPYC).", "anneals by molecular dynamics, and relaxations with a learned potential, and not DFT (144 atoms): 77 s on one shared H100.", "relaxations with a learned potential, and not DFT (144 atoms): 1 s on one shared H100.", "rev-vdW-DF2 relaxation of a slab in our DFT code, 5 runs (144 atoms): 240 to 628 s each on 16 vCPUs (AMD EPYC, Intel Xeon).", "rev-vdW-DF2 single point on a slab in our DFT code, with a search for lower electronic states, 3 runs (144 to 199 atoms): 77 to 675 s each on 16 vCPUs (AMD EPYC, Intel Xeon).", "a search for a fragment's poses with the learned potential PET-MAD (175 atoms): 8,866 s on 16 vCPUs (Intel Xeon).", "a search for a step's saddles with the learned potential PET-MAD, 2 runs (175 to 199 atoms): 4,660 to 4,712 s each on 16 vCPUs (AMD EPYC, Intel Xeon).", "a search for a fragment's poses among spectators with the learned potential PET-MAD (199 atoms): 3,653 s on 16 vCPUs (Intel Xeon).", "rev-vdW-DF2 search for a saddle and its ends in our DFT code, with the learned potential PET-MAD choosing the steps (199 atoms): 2,712 s on 16 vCPUs (Intel Xeon).", "a run of our DFT code that needed more memory (144 atoms): 935 s on 16 vCPUs (Intel Xeon).", "rev-vdW-DF2 single point on a slab in our DFT code, with a search for lower electronic states (144 atoms): 274 s on 32 vCPUs (AMD EPYC).", "r²SCAN+rVV10 single point on a slab in our DFT code, with a search for lower electronic states, 2 runs (144 to 199 atoms): 590 to 746 s each on 16 vCPUs (Intel Xeon).", "optB88-vdW single point on a slab in our DFT code, with a search for lower electronic states, 2 runs (144 to 199 atoms): 161 to 241 s each on 16 vCPUs (AMD EPYC, Intel Xeon).", "RPBE single point on a slab in our DFT code, with a search for lower electronic states, 2 runs (144 to 199 atoms): 83 to 171 s each on 16 vCPUs (AMD EPYC, Intel Xeon).", "rev-vdW-DF2 force constants of an adsorbate by finite differences in our DFT code, 10 runs (199 atoms): 855 to 4,309 s each on 16 vCPUs (AMD EPYC, Intel Xeon)."]}